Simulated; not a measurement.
{"formula": "Ag4ScF7", "space_group": "C2/m", "property": "lattice thermal conductivity", "of": {"temperature_K": 300}, "method": {"name": "harmonic phonons by finite displacements in r²SCAN", "program": "Our DFT code for the forces and phonopy 4.13 for the interpolation, with our own scripts for the force constants and sums", "known_error": "In our tests of r²SCAN, 11 of 136 crystals with a measured structure had an imaginary mode, and in 7 crystals whose lowest mode was at 20i to 73i cm⁻¹, VASP's lay within 9 cm⁻¹ of it."}, "notes": ["The remaining notes are on the crystal's structure and ground state.", "r²SCAN puts Cu's and Ag's filled d levels too high, so such a compound's gap is typically 1 to 2 eV too narrow, and can close."], "caution": "Some of these results are doubtful; see the notes after them.", "values": {"conductivity_W_per_m_K": null}, "structure": {"cell": {"a": 16.534, "b": 4.028, "c": 5.506, "beta": 103.06}, "sites": [["Ag", "4i", 0.2891, 0, 0.7801], ["Ag", "4i", 0.4099, 0, 0.4625], ["Sc", "2a", 0, 0, 0], ["F", "2b", 0, 0.5, 0], ["F", "4i", 0.0672, 0, 0.7418], ["F", "4i", 0.1047, 0, 0.2695], ["F", "4i", 0.2742, 0, 0.2295]], "relaxed_in": "r²SCAN", "starting_structure": "a calculated one from the Alexandria database"}, "ground_state": {"method": "r²SCAN", "program": "our DFT code", "energy_above_hull_meV_per_atom": 60, "magnetic_order": "none"}, "notes_on_the_results": {"notes": ["No conductivity was calculated, since the Boltzmann equation needs every phonon to be real.", "There are imaginary modes at 6 of the 6 wavevectors that were calculated. The lowest calculated mode is 32i cm⁻¹ at Γ. It has 64% of its kinetic energy on Ag and 31% on F, and moves the atoms mostly along b. F moves furthest. So the crystal would distort at 0 K, unless zero-point motion prevents it. Heat can make such a structure stable, which harmonic phonons can't show.", "The remaining notes are on the crystal's structure and ground state.", "The crystal's relaxation moved far from the starting structure."]}, "run_times": {"this_property": ["Our DFT code, r²SCAN single point (12 atoms, 160 k-points): 23 s on 4 vCPUs (Intel Xeon).", "Our DFT code, r²SCAN single point, 106 runs: from 11 s (12 atoms, 160 k-points) to 51 s (24 atoms, 80 k-points) on 16 vCPUs, summing to 44 min.", "Our DFT code, r²SCAN DFPT permittivity and Born charges with their ground state (12 atoms, 128 k-points, further k-points of its own for the field's response): 51 s on 16 vCPUs (Intel Xeon).", "phonopy, phonon spectrum and thermal properties from given force constants (12 atoms): 4 s on 4 vCPUs (AMD EPYC).", "phonopy, phonon density of states from given force constants (12 atoms): 2 s on 4 vCPUs (AMD EPYC).", "Together these used 12 vCPU-hours."]}}